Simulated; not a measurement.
{"formula": "CsMnSb", "space_group": "P4/nmm", "property": "magnetic ground state among collinear orders", "method": {"name": "r²SCAN+rVV10", "program": "dft", "known_error": "On insulators without a U in our tests, it told rightly whether a magnet has a net moment or is an antiferromagnet in 124 of 135, missed measured ordered moments by 0.4 μB on average, and gave an order to 9 of 22 that really have none. Its competing phases and elements may have used one too. Put on one zero, their energies agreed within 0.13 meV per atom in nine of ten, but about one magnetic run in fifty ended in another state."}, "notes": ["The moments are spins alone, and a site's is that within a sphere whose radius is about 0.4 of its atom's shortest bond.", "The values with spin–orbit coupling rest on a further run, with no atom moved and the spins started along c. All the others leave it out.", "Without a U, the gap in r²SCAN+rVV10 of a compound with moments on an open d shell can be several times too narrow.", "With spin–orbit coupling a gap in r²SCAN+rVV10 is usually too narrow, so it needn't be nearer the real one than the gap without."], "caution": "Some of these results are doubtful; see the notes after them.", "values": {"magnetic_order": "antiferromagnetic", "kind_of_order_is_decided_in_this_method": true, "net_moment_μB_per_formula_unit": 0.0, "site_moments_μB": {"Mn": [4.28, -4.28]}, "with_spin_orbit": {"sizes_of_spin_moments_μB": {"Mn": 4.28}}, "without_it_on_the_same_k_points": {"sizes_of_spin_moments_μB": {"Mn": 4.28}}, "list_of_orders": [{"order": "the ground state's order (spins opposed in all of the Mn–Mn pairs at 3.42 Å, none at 4.83 Å and all at 8.82 Å)", "energy_meV_per_magnetic_atom": -220}, {"order": "spins opposed in all of the Mn–Mn pairs at 3.42 Å, none at 4.83 Å and none at 8.82 Å", "energy_meV_per_magnetic_atom": -219}, {"order": "spins opposed in half of the Mn–Mn pairs at 3.42 Å, all at 4.83 Å and all at 8.82 Å", "energy_meV_per_magnetic_atom": -164}, {"order": "spins opposed in half of the Mn–Mn pairs at 3.42 Å, all at 4.83 Å and none at 8.82 Å", "energy_meV_per_magnetic_atom": -163}, {"order": "parallel spins", "energy_meV_per_magnetic_atom": 0}]}, "structure": {"origin_choice": 2, "cell": {"a": 4.726, "c": 8.914}, "sites": [["Cs", "2c", 0.25, 0.25, 0.358], ["Mn", "2a", 0.75, 0.25, 0], ["Sb", "2c", 0.25, 0.25, 0.8306]], "relaxed_in": "r²SCAN+rVV10", "starting_structure": "a calculated one from the Materials Project"}, "measured": ["The measured ordered moment of its Mn atoms is 4.31 μB, at 10 K, by neutron diffraction (quoted by Schucht et al., Zeitschrift für anorganische und allgemeine Chemie, 1999). The order that was measured isn't listed here, so this moment says nothing for or against the calculated order.", "An ordered moment that is measured by neutrons includes the orbital part, and in an antiferromagnet is lowered by zero-point fluctuations of the spins, while a calculated one is the spin within a sphere."], "ground_state": {"method": "r²SCAN+rVV10", "program": "dft", "energy_above_hull_meV_per_atom": 0}, "notes_on_the_results": {"notes": ["By their coarse meshes of k-points, the list's energies can be several meV off.", "Spins are opposed in all of the Mn–Mn pairs at 3.34 Å and in none at 4.73 Å.", "This is the lowest state found from eight collinear starts. The list's distances and energies, per Mn, are from rougher runs with fewer k-points, on the structure relaxed from parallel spins. With the two compared states relaxed and with the full k-points, this state lies 239 meV per Mn below parallel spins. The list leaves out further states, from −140 up. In the list, the state at 0 is a metal."]}}